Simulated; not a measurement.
{"formula": "CrGa2", "space_group": "P4/mmm", "property": "optical response and colour of a metal", "method": {"name": "r²SCAN", "program": "dft", "known_error": "In our tests on 21 metals, its reflectance near 633 nm missed the measured one by 4 percentage points in the median, but by 19 to 28 in copper, TiN and AuAl₂, and in an earlier test by 38 in VN."}, "notes": ["The spectrum is that of independent particles, without local fields or spin–orbit coupling. The free electrons' damping isn't calculated, but taken as 0.1 eV. The transitions between bands are smeared by 0.1 eV, and their lifetimes, which would smooth peaks and dips, are left out.", "A reflectance is a flat surface's at normal incidence, and the colour is that of its mirror reflection in daylight. They and ε are means over polarisations. The film is free-standing and has that mean ε, and the sunlight is AM1.5G. The sphere is far smaller than the wavelength, and a value for a range is a mean over photon energy.", "These are the figures of the magnetic order that is given, and can change much with that order. The plasma energy and colour can be far off if the moments are false.", "The lowest plasmon is taken as the first energy at which ε₁ rises through zero with an ε₂ under 2, or under 5 if that zero is sharp. The strongest peak of energy loss can lie far higher. Over 8 eV ε₁ often grazes zero, so the plasmon can be many eV wide, and another zero could have counted. Its energy hasn't been tested against measurement.", "The remaining notes are on the crystal's structure and ground state.", "r²SCAN puts the magnetic metals Cr, Fe and Co too low in energy beside many of their compounds, so one that has been made can seem unstable, most of all where that element is among its competing phases.", "r²SCAN can give a metal moments that are too large, or that the real one lacks, and can choose the wrong order.", "r²SCAN's large moments on Cr made several metals' volumes over 5% too large in our tests."], "values": {"unscreened_plasma_energy_of_free_electrons_eV": 3.28, "least_unscreened_plasma_energy_over_polarisations_eV": 2.71, "polarisation_of_plasmon_and_onset": "across c", "lowest_plasmon_eV": 15.01, "interband_onset_eV": null, "reflectance_percent": {"450 nm": 55, "550 nm": 49, "633 nm": 46, "650 nm": 44}, "permittivity_at_633_nm": {"ε1": 22, "ε2": 19}, "interband_ε2": {"0.5 eV": 15, "0.75 eV": 8.1, "1 eV": 8.8, "1.25 eV": 9.1, "1.5 eV": 8.7, "2 eV": 21, "3 eV": 22, "5 eV": 11}, "colour_CIELAB": {"L*": 75, "a*": 0, "b*": -6, "C*": 6}, "sunlight_absorbed_by_an_opaque_piece_percent": 53, "daylight_through_a_10_nm_film_percent": 18, "width_of_hyperbolic_range_eV": 0.03, "absorption_of_a_small_sphere_in_water_um2_per_um3": {"400 to 700 nm": 8.0, "700 to 1350 nm": 5.2}, "mean_interband_ε2_from_800_to_2500_nm": 9.1}, "structure": {"cell": {"a": 4.379, "c": 2.682}, "sites": [["Cr", "1a", 0, 0, 0], ["Ga", "2e", 0, 0.5, 0.5]], "relaxed_in": "r²SCAN", "starting_structure": "a calculated one from the Open Quantum Materials Database"}, "ground_state": {"method": "r²SCAN", "program": "dft", "energy_above_hull_meV_per_atom": 37, "magnetic_order": "antiferromagnetic"}, "notes_on_the_results": {"notes": ["The free electrons' plasma energy is 3.28 eV (3.5 across c and 2.7 along c). The plasmon is given for light polarised across c, where the crystal conducts best. That polarisation's ε₁ first rises through zero at 0.94 eV, but with an ε₂ of 8.9 that is too damped to count as a plasmon. The lowest zero that is sharp, or has little loss, is the plasmon at 15.01 eV.", "Up to 8 eV, the mean ε₂ of the transitions between bands has a local peak of 25 at 2.2 eV. For light polarised across c, the ε₂ of the transitions between bands is already over 1 at 0.3 eV, the lowest energy that is looked at, so no onset is given. A clear window, in which it stays under 1 just above the plasmon, is looked for only where the plasmon lies under 5 eV.", "At 633 nm, by axis, ε is 12 + 10i across c and 42 + 35i along c. Depending on the polarisation, it reflects 38% across c and 60% along c, a contrast of 22 points.", "Between 0.5 and 5 eV, a small sphere of it in water absorbs with its most prominent peak at 4.16 eV, where its cross-section for each volume is 51 μm² per μm³ and ε is −2.5 + 5.8i for the polarisation that absorbs most. The sphere's plasmon needs ε₁ near −3.5 and a small ε₂.", "From 2.33 eV to 3.54 eV, ε₁ is negative for one polarisation and positive for another, and that is the widest of several such stretches. But to count as hyperbolic it has to be larger in size than ε₂ in both, and no such range is 0.05 eV wide. Within that stretch it comes nearest at 2.64 eV, where ε is 18 + 19i across c and −12 + 24i along c."]}, "run_times": {"this_property": ["r²SCAN single point with independent-particle optics (6 atoms, 864 k-points, 83 bands, k·p interpolation between the k-points, spin-polarised): 2.0 min on 4 vCPUs (AMD EPYC)."]}}